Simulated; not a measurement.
{"formula": "Cr4OF11", "space_group": "P2", "property": "electronic permittivity and Born charges", "method": {"name": "HSE06 perturbation theory, with the ions held, on the structure from r²SCAN+U (U = 1 eV on Cr), in its magnetic order", "program": "dft", "known_error": "In our tests of HSE06 on 15 magnetic insulators, beside four in which it gave no value or didn't finish, the electronic permittivity was typically 6% from the measured one, and no crystal's mean error was much over 10%, except in two compounds of Eu, whose values were 20 and 51% too high."}, "notes": ["The indices and the reflectance, at normal incidence, hold well below the gap and above the vibrations, and the polarisability is by Clausius and Mossotti's relation. A single permittivity is a mean over directions, and the single index and the reflectance follow from the mean electronic permittivity. The principal indices are listed lowest first, and the birefringence is their spread.", "Tensors have x along a and y in the plane of a and b, and a Born tensor is that of the atom at its site's listed position, with a row for each direction of the field. An element's sites are numbered in the structure's order.", "The structure's stability wasn't tested in HSE06.", "The remaining notes are on the crystal's structure and ground state.", "In our tests on five chlorides and bromides, the gap in r²SCAN with a U was up to 1.5 eV too narrow. We have tested no fluoride, whose gap may be several eV too narrow.", "r²SCAN+U can choose the wrong magnetic order, or give one to a crystal that really has none."], "caution": "Some of these results are doubtful; see the notes after them.", "values": {"electronic_permittivity": 2.96, "refractive_index": 1.72, "principal_refractive_indices": [1.634, 1.647, 1.868], "birefringence": 0.234, "reflectance_below_the_gap": 0.07, "electronic_polarisability_Å3_per_formula_unit": 17.2, "electronic_permittivity_tensor": [[2.73, 0, -0.12], [0, 2.67, 0], [-0.12, 0, 3.47]], "born_charges_e": [{"site": "Cr1", "mean": 3.18, "tensor": [[3.7, -0.29, -0.02], [0.21, 3.31, 0.7], [-0.04, 0.02, 2.53]]}, {"site": "Cr2", "mean": 3.52, "tensor": [[3.64, -0.26, -0.12], [0.27, 3.46, 0.32], [-0.12, -0.43, 3.45]]}, {"site": "O", "mean": -0.09, "tensor": [[-0.6, 0, -0.1], [0, -0.38, 0], [-0.1, 0, 0.72]]}, {"site": "F1", "mean": -1.69, "tensor": [[-0.64, 0, 0.3], [0, -0.66, 0], [0.29, 0, -3.78]]}, {"site": "F2", "mean": -1.09, "tensor": [[-0.63, 0, 0.14], [0, -0.68, 0], [0.13, 0, -1.96]]}, {"site": "F3", "mean": -1.26, "tensor": [[-0.55, 0, 0.2], [0, -0.63, 0], [0.19, 0, -2.58]]}, {"site": "F4", "mean": -1.15, "tensor": [[-1.5, 0.88, -0.07], [0.92, -1.47, -0.01], [-0.26, 0.23, -0.49]]}, {"site": "F5", "mean": -1.18, "tensor": [[-1.56, -0.92, 0.01], [-0.86, -1.35, 0.09], [0.23, 0.31, -0.64]]}, {"site": "F6", "mean": -1.15, "tensor": [[-1.5, -0.88, -0.07], [-0.83, -1.34, -0.04], [-0.35, -0.22, -0.61]]}, {"site": "F7", "mean": -1.15, "tensor": [[-1.57, 0.93, 0], [0.92, -1.44, -0.04], [0.29, -0.23, -0.45]]}]}, "structure": {"cell": {"a": 5.251, "b": 4.929, "c": 7.094, "beta": 95.22}, "sites": [["Cr", "2e", 0.0004, 0, 0.2375], ["Cr", "2e", 0.4992, 0.4951, 0.7498], ["O", "1a", 0, 0.126, 0], ["F", "1b", 0, 0.8792, 0.5], ["F", "1c", 0.5, 0.3557, 0], ["F", "1d", 0.5, 0.6328, 0.5], ["F", "2e", 0.1838, 0.6791, 0.1838], ["F", "2e", 0.1845, 0.3106, 0.6853], ["F", "2e", 0.315, 0.1803, 0.3164], ["F", "2e", 0.3152, 0.8107, 0.8175]], "relaxed_in": "r²SCAN+U (U = 1 eV on Cr)", "starting_structure": "a calculated one from the Alexandria database"}, "ground_state": {"method": "r²SCAN+U", "program": "dft", "energy_above_hull_meV_per_atom": 30, "magnetic_order": "ferromagnetic", "kind_of_order_is_decided_in_this_method": false}, "notes_on_the_results": {"notes": ["Where the gap without exact exchange is narrow or closed, as it is here, HSE06's electronic permittivity can be far off.", "The remaining notes are on the crystal's structure and ground state.", "The magnetic order is undecided, since the lowest states are too close to rank with confidence."]}, "run_times": {"this_property": ["HSE06 single point (16 atoms, 48 k-points, spin-polarised): 2.7 min on 16 vCPUs (Intel Xeon).", "HSE06 DFPT permittivity and Born charges with their ground state (16 atoms, 48 k-points, further k-points of its own for the field's response, spin-polarised): 20 min on 32 vCPUs (Intel Xeon).", "Together these used 11 vCPU-hours."]}}